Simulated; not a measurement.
{"series": "Guests making the same hops into vacancies of amorphous Zr₄₁Si₁₁N₄₈, in which only the guest changes", "guest": "W", "host": "amorphous Zr₄₁Si₁₁N₄₈", "what": "One W atom on a site of Zr, hopping into a vacancy of that site's element beside it. A real glass needn't diffuse by vacancies, which can close up, above all when it's warm.", "method": "Plane-wave PAW DFT in our DFT code, in neutral cells at the host's own lattice, with a Gaussian smearing of 0.1 eV and no vibrational terms. r²SCAN relaxed the atoms to about 0.025 eV/Å, and ran climbing-image elastic bands to 0.06, at the one k-point (¼, ¼, ¼) and without the program's default test that a top has only one unstable direction. Its energies are single points with a search for lower electronic states, on a shifted 2×2×2 mesh, with a smooth cutoff centred on 510 eV, and are extrapolated to no smearing. PBEsol and RPBE have the same structures, scaled to the host's volume in that functional, with no relaxation or search of their own, so a very low barrier can come out negative. They start from r²SCAN's state, or for a foreign guest from V to Ni afresh, with a moment on it.", "search": "The learned potential PET-MAD-S 1.6 tried 24 random vacancies, each with up to three of its nearest like atoms. 19 stayed open at both ends of a hop with a barrier, and each took its easiest such hop. r²SCAN ran 11 of them for the host's own atom, and these are among those that it confirmed. So they aren't a fair sample of all its sites, and probably favour that atom over a guest. A guest starts from that atom's band. The potential also relaxed three bowed paths for it, and r²SCAN ran the lowest that went another way, if that was about as low. Other neighbours' hops, and the vacancy's way back round the guest, weren't tried.", "definitions": "The substitution energy is that of exchanging a host atom for the guest, with both elements as reservoirs. It and the binding count from any lower state to which the host relaxed once its atom was put back (host_settled_by_eV). A vacancy's formation energy is against its own element too. The binding is positive where the guest makes the vacancy cheaper to form. The barrier is the path's top over its start. The activation over the host's own atom is the guest's barrier, less that atom's on the same hop and less the binding. An element's reference is its crystal, relaxed in each functional: body-centred cubic W; hexagonal close-packed Zr. A rate is (kT/h) exp(−barrier/kT), with that prefactor assumed, for a guest that is already at the start. It ignores the hop back, and so is no rate of diffusion. Neighbours lie within 0.45 Å of the sum of the two covalent radii. Charges and volumes are Bader's, and are null where the program warned of unstable basins at or beside the guest, and for Be, whose charges proved erratic. Moments are Hirshfeld's, and in a host that is otherwise no magnet a small one on the cell alone may be an artefact. atoms_near lists those within 3.6 Å of the guest, by their x, y and z from it in Å. band is at the one k-point, and gives each image's distance of the guest from its start in Å, and its energy in eV. Of the other bands, an unfinished one was usually stopped as too high, so its top is no saddle, and one to no well ends under 0.05 eV below its top. band's_warnings are the program's own codes. estimated_change_at_a_relaxed_volume_eV comes from the pressures and the bulk modulus, and isn't included in any value.", "lab_check": "This sort of host hasn't been checked. In metallic glasses, changes between guests in the main method's mean activation over the host's own atom missed those in measured activation energies of diffusion by 105% of their size.", "known_errors": "Sites differ, and one guest's barriers in one host scatter by a median 60% of their mean. A missed path leaves a barrier too high. Twice as many bowed paths from another seed moved 48 barriers by a mean of 0.000 eV (0.0% of their mean size). Going from the one k-point to the mesh moved 1309 barriers of voids and vacancies by a mean of 0.05 eV (5% of their mean size), and a 3×3×3 mesh then moved 16 voids' barriers by a mean of 0.02 eV (1% of their mean size). VASP's r²SCAN, on the same structures, differed from 23 barriers by a mean of 0.005 eV (0.5% of their mean size). The test of a top's order left 13 voids' barriers unchanged, 12 of them in metallic glasses. Three more, in trial cells of nitrides, gave no comparison, as the repeat found a lower start. No larger cell was tried.", "the_host": {"cells": "3 periodic cells with no surface, chosen from four or five for a low energy and no strong Bragg peak, though so small a cell can be partly ordered or demixed. Learned potentials quenched them from the melt (NEP89, under 1 GPa, at about 100 and 500 K/ps; PET-MAD-S 1.6 at about 200 K/ps), with springs to keep hot anions from pairing. The learned PET-MAD-S 1.6 annealed each briefly and kept whichever of 430 or more local disturbances, swaps of unlike atoms among them, lowered it, and r²SCAN relaxed it to about zero stress. Such a glass can still settle further, and a deposited film can be more porous, less pure or crystalline.", "atoms_in_a_cell": {"N": 54, "Si": 12, "Zr": 46}, "in_r²SCAN_without_spin": {"density_g_cm3": 5.44, "one_cell's_rough_bulk_modulus_GPa": 140, "states_at_the_Fermi_level_per_eV_and_atom": 0.15}}, "over_the_hops": {"on_Zr_sites": {"substitution_energy_eV": {"count": 4, "mean": {"r²SCAN": 3.2, "PBEsol": 2.79, "RPBE": 2.81}, "r²SCAN's_range": [2.43, 4.25], "r²SCAN's_standard_error": 0.38, "methods'_agreement_beyond_0.05_eV": {"on_each_member's_sign": {"agree": 4, "disagree": 0}, "on_each_pair's_order": {"agree": 5, "disagree": 0, "too_close_to_tell": 1}}}, "activation_over_the_host's_own_atom_eV": {"count": 3, "mean": {"r²SCAN": -0.32, "PBEsol": -0.16, "RPBE": -0.24}, "r²SCAN's_range": [-1.24, 0.68], "r²SCAN's_standard_error": 0.56, "methods'_agreement_beyond_0.05_eV": {"on_each_member's_sign": {"agree": 3, "disagree": 0}, "on_each_pair's_order": {"agree": 3, "disagree": 0}}}}}, "hops": [{"hop": 1, "cell": 1, "between_sites_of": "Zr", "substitution_energy_eV": {"r²SCAN": 3.06, "PBEsol": 2.63, "RPBE": 2.64}, "activation_over_the_host's_own_atom_eV": {"r²SCAN": -0.42, "PBEsol": -0.22, "RPBE": -0.32}, "barrier_of_the_host's_own_atom_eV": {"r²SCAN": 2.61, "PBEsol": 2.78, "RPBE": 2.51}, "vacancy's_formation_energy_with_no_guest_eV": {"r²SCAN": 1.91, "PBEsol": 2.04, "RPBE": 1.53}, "in_r²SCAN": {"with_no_vacancy": {"distance_from_the_site_Å": 0.2, "neighbours": {"N": {"count": 4, "shortest_Å": 1.98, "mean_Å": 2.1}, "Si": {"count": 1, "shortest_Å": 2.43, "mean_Å": 2.43}, "Zr": {"count": 8, "shortest_Å": 2.96, "mean_Å": 3.3}}, "charge_e": 1.29, "volume_Å³": 15.6, "moment_μB": 0.0}, "at_the_start": {"neighbours": {"N": {"count": 3, "shortest_Å": 1.9, "mean_Å": 1.95}, "Si": {"count": 1, "shortest_Å": 2.43, "mean_Å": 2.43}, "Zr": {"count": 7, "shortest_Å": 2.9, "mean_Å": 3.38}}, "charge_e": 1.37, "volume_Å³": 16.8, "moment_μB": 0.0, "atoms_near": "N -1.40 1.23 0.36; N 1.58 0.80 -0.71; N -0.05 -1.03 1.77; Si -1.28 -1.83 -0.96; Zr -1.05 0.89 2.56; N 1.79 -2.52 -0.29; Zr -2.80 0.59 -1.23; Zr -0.41 -0.42 -3.29; Zr 0.58 -3.10 1.32; Zr 2.93 1.86 0.58; Zr -2.20 -2.05 1.97"}, "at_the_top": {"neighbours": {"N": {"count": 2, "shortest_Å": 1.9, "mean_Å": 1.95}, "Si": {"count": 2, "shortest_Å": 2.61, "mean_Å": 2.7}, "Zr": {"count": 6, "shortest_Å": 2.95, "mean_Å": 3.29}}, "charge_e": 0.8, "volume_Å³": 22.2, "moment_μB": 0.5, "cell's_moment_μB": 0.3, "moment's_size_in_each_method_μB": {"r²SCAN": 0.5, "PBEsol": 0.0, "RPBE": 0.0}, "atoms_near": "N 1.81 0.02 -0.58; N -1.76 -0.31 0.89; Si -0.64 -2.48 -0.51; Si 0.23 2.19 1.71; Zr -0.76 -0.28 2.84; Zr -2.74 -0.48 -1.02; Zr -0.25 -1.41 -2.96; N 0.23 -2.21 2.47; Zr -2.56 1.76 1.19; Zr 3.18 0.80 0.84"}, "moving_most_across_the_top": "the guest", "at_the_end": {"neighbours": {"N": {"count": 3, "shortest_Å": 1.84, "mean_Å": 2.02}, "Si": {"count": 2, "shortest_Å": 2.59, "mean_Å": 2.73}, "Zr": {"count": 8, "shortest_Å": 3.11, "mean_Å": 3.44}}, "charge_e": 1.09, "volume_Å³": 19.2, "moment_μB": 0.0}, "jump_Å": 2.26, "neighbours_left_behind": 4, "other_atoms_that_moved_over_1_Å": [], "band": [[0.0, 0.0], [0.1, 0.23], [0.5, 1.45], [1.1, 2.22], [1.5, 2.18], [2.1, 1.83], [2.5, 1.51], [2.3, 1.46]], "moved_with_spin": false, "rise_in_the_cell's_pressure_from_start_to_top_GPa": 0.49, "estimated_change_at_a_relaxed_volume_eV": {"barrier": 0.02}}}, {"hop": 2, "cell": 2, "between_sites_of": "Zr", "substitution_energy_eV": {"r²SCAN": 2.43, "PBEsol": 2.08, "RPBE": 2.15}, "activation_over_the_host's_own_atom_eV": {"r²SCAN": 0.68, "PBEsol": 0.69, "RPBE": 0.6}, "barrier_of_the_host's_own_atom_eV": {"r²SCAN": 2.05, "PBEsol": 2.2, "RPBE": 1.78}, "vacancy's_formation_energy_with_no_guest_eV": {"r²SCAN": 2.21, "PBEsol": 2.77, "RPBE": 2.02}, "in_r²SCAN": {"with_no_vacancy": {"distance_from_the_site_Å": 0.1, "neighbours": {"N": {"count": 5, "shortest_Å": 2.02, "mean_Å": 2.1}, "Si": {"count": 1, "shortest_Å": 2.92, "mean_Å": 2.92}, "Zr": {"count": 8, "shortest_Å": 2.94, "mean_Å": 3.21}}, "charge_e": 1.73, "volume_Å³": 12.8, "moment_μB": 0.0}, "at_the_start": {"neighbours": {"N": {"count": 5, "shortest_Å": 1.87, "mean_Å": 2.06}, "Si": {"count": 1, "shortest_Å": 2.88, "mean_Å": 2.88}, "Zr": {"count": 7, "shortest_Å": 3.02, "mean_Å": 3.26}}, "charge_e": 2.06, "volume_Å³": 12.1, "moment_μB": 0.0, "atoms_near": "N 0.64 -1.49 -0.94; N 1.66 0.55 1.03; N -0.46 -0.75 1.92; N -1.48 1.48 0.31; N 0.74 1.33 -1.56; Si -2.28 -1.10 -1.39; Zr -1.41 1.74 -2.02; Zr 2.68 1.28 -0.71; Zr 1.62 -1.42 2.21; Zr -1.25 1.13 2.65; Zr 0.97 -0.34 -3.04"}, "at_the_top": {"neighbours": {"N": {"count": 3, "shortest_Å": 1.84, "mean_Å": 1.97}, "Si": {"count": 1, "shortest_Å": 2.4, "mean_Å": 2.4}, "Zr": {"count": 7, "shortest_Å": 3.13, "mean_Å": 3.36}}, "charge_e": 1.63, "volume_Å³": 15.1, "moment_μB": 0.0, "cell's_moment_μB": 0.2, "atoms_near": "N 1.50 -0.57 -0.91; N 0.35 -0.13 1.91; N -0.63 2.01 0.22; Si -1.77 -0.07 -1.62; N -0.40 -2.81 -0.11; Zr -0.27 1.97 2.42; Zr 0.68 -2.51 -1.95; N 2.54 1.57 1.31; Zr -0.56 2.56 -2.01; Zr -2.90 1.57 0.38; N 1.65 2.33 -1.74; Zr 2.55 -0.34 2.23; Zr 1.80 0.52 -2.91"}, "moving_most_across_the_top": "the guest", "at_the_end": {"neighbours": {"N": {"count": 5, "shortest_Å": 1.87, "mean_Å": 2.05}, "Zr": {"count": 8, "shortest_Å": 2.96, "mean_Å": 3.34}}, "charge_e": 2.38, "volume_Å³": 11.4, "moment_μB": 0.0, "cell's_moment_μB": 0.3}, "jump_Å": 2.74, "neighbours_left_behind": 9, "other_atoms_that_moved_over_1_Å": ["N 1.1"], "band": [[0.0, 0.0], [0.1, 0.35], [0.5, 1.1], [1.0, 2.01], [1.3, 2.31], [1.8, 1.61], [2.1, 1.1], [2.3, 1.65], [2.5, 1.93], [2.7, 1.63]], "band's_warnings": ["neb_end_point"], "moved_with_spin": false, "rise_in_the_cell's_pressure_from_start_to_top_GPa": 0.84, "estimated_change_at_a_relaxed_volume_eV": {"barrier": 0.06}}}, {"hop": 3, "cell": 2, "between_sites_of": "Zr", "no_binding": "The guest's places with and without the vacancy are 1.7 Å apart, so the difference between two sites might count as binding.", "doubts": ["At the start, the guest lies over 1 Å from its place in the hop of the host's own atom.", "Some of these results are doubtful; see the notes after them."], "substitution_energy_eV": {"r²SCAN": 3.06, "PBEsol": 2.72, "RPBE": 2.72}, "barrier_of_the_host's_own_atom_eV": {"r²SCAN": 0.39, "PBEsol": 0.32, "RPBE": 0.45}, "vacancy's_formation_energy_with_no_guest_eV": {"r²SCAN": 4.47, "PBEsol": 4.95, "RPBE": 3.87}, "in_r²SCAN": {"with_no_vacancy": {"distance_from_the_site_Å": 0.2, "neighbours": {"N": {"count": 5, "shortest_Å": 1.93, "mean_Å": 2.09}, "Zr": {"count": 9, "shortest_Å": 2.9, "mean_Å": 3.24}}, "charge_e": 1.9, "volume_Å³": 12.9, "moment_μB": 0.0, "cell's_moment_μB": 0.1}, "at_the_start": {"neighbours": {"N": {"count": 4, "shortest_Å": 1.8, "mean_Å": 1.97}, "Zr": {"count": 6, "shortest_Å": 2.88, "mean_Å": 3.24}}, "charge_e": 1.79, "volume_Å³": 15.9, "moment_μB": 0.0, "atoms_near": "N 1.53 0.91 0.22; N -1.11 0.67 1.41; N 0.79 -1.85 0.06; N 0.08 -0.61 -2.07; Zr 1.88 -1.11 1.87; Zr -1.98 0.29 -2.30; Zr 2.34 -1.35 -1.47; N -3.03 -0.93 -1.06; Zr -0.32 2.40 2.38; Zr -1.24 -0.51 3.18"}, "at_the_top": {"neighbours": {"N": {"count": 5, "shortest_Å": 1.95, "mean_Å": 2.05}, "Zr": {"count": 6, "shortest_Å": 2.85, "mean_Å": 3.27}}, "charge_e": 2.07, "volume_Å³": 14.1, "moment_μB": 0.0, "atoms_near": "N -0.80 0.96 1.50; N -1.76 -0.84 -0.53; N 1.23 -1.60 0.14; N 1.76 1.08 0.51; N 0.63 -0.21 -2.04; Zr -1.54 0.38 -2.36; Zr 2.33 -0.62 1.88; Zr 2.69 -0.87 -1.39; Zr -0.81 -0.19 3.30; N -2.06 -1.63 2.27; Zr 0.21 2.60 2.31"}, "moving_most_across_the_top": "N, 2.1 Å from the guest", "at_the_end": {"neighbours": {"N": {"count": 5, "shortest_Å": 1.94, "mean_Å": 2.07}, "Zr": {"count": 9, "shortest_Å": 2.86, "mean_Å": 3.4}}, "charge_e": 2.16, "volume_Å³": 12.9, "moment_μB": 0.0}, "jump_Å": 1.33, "neighbours_left_behind": 3, "other_atoms_that_moved_over_1_Å": ["N 1.2", "N 1.1"], "band": [[0.0, 0.0], [0.6, 0.77], [1.0, -0.52], [1.1, -1.51], [1.1, -0.86], [1.1, -1.35], [1.0, -0.94], [0.9, -1.09], [1.1, -0.41], [1.3, -0.71], [1.3, -0.79]], "band's_warnings": ["neb_end_point"], "moved_with_spin": false, "rise_in_the_cell's_pressure_from_start_to_top_GPa": -0.35, "estimated_change_at_a_relaxed_volume_eV": {"barrier": 0.0}}, "notes_on_the_results": {"doubts": ["Between its ends the band dips 0.7 eV below both, so the barrier isn't that of leaving the lowest state on the way."]}}, {"hop": 4, "cell": 3, "between_sites_of": "Zr", "substitution_energy_eV": {"r²SCAN": 4.25, "PBEsol": 3.74, "RPBE": 3.74}, "activation_over_the_host's_own_atom_eV": {"r²SCAN": -1.24, "PBEsol": -0.95, "RPBE": -1.0}, "barrier_of_the_host's_own_atom_eV": {"r²SCAN": 2.83, "PBEsol": 2.83, "RPBE": 2.58}, "vacancy's_formation_energy_with_no_guest_eV": {"r²SCAN": 5.22, "PBEsol": 5.4, "RPBE": 4.23}, "host_settled_by_eV": {"r²SCAN": 0.05}, "in_r²SCAN": {"with_no_vacancy": {"distance_from_the_site_Å": 0.0, "neighbours": {"N": {"count": 5, "shortest_Å": 1.82, "mean_Å": 2.0}, "Zr": {"count": 8, "shortest_Å": 3.18, "mean_Å": 3.52}}, "charge_e": 2.48, "volume_Å³": 11.9, "moment_μB": 0.0}, "at_the_start": {"neighbours": {"N": {"count": 4, "shortest_Å": 1.8, "mean_Å": 1.88}, "Zr": {"count": 8, "shortest_Å": 3.07, "mean_Å": 3.58}}, "charge_e": 2.44, "volume_Å³": 12.8, "moment_μB": 0.0, "atoms_near": "N 0.46 1.18 1.28; N 1.13 -1.39 0.51; N -1.69 -0.55 0.66; N 0.59 0.79 -1.71; Zr 1.31 -0.40 2.75; N -1.86 -0.90 -2.32; Zr -3.10 -1.14 -0.69"}, "at_the_top": {"neighbours": {"N": {"count": 3, "shortest_Å": 1.78, "mean_Å": 1.86}, "Si": {"count": 1, "shortest_Å": 2.93, "mean_Å": 2.93}, "Zr": {"count": 5, "shortest_Å": 3.35, "mean_Å": 3.47}}, "charge_e": 2.06, "volume_Å³": 17.1, "moment_μB": 0.6, "cell's_moment_μB": 0.5, "moment's_size_in_each_method_μB": {"r²SCAN": 0.6, "PBEsol": 0.3, "RPBE": 0.5}, "atoms_near": "N 1.77 0.15 -0.05; N -0.31 -1.78 -0.39; N -0.95 1.53 -0.74; Si -2.60 0.90 -1.00; N -1.00 -1.49 2.43; N -3.04 0.42 0.63; N 0.73 1.32 2.90; Zr -1.42 -2.24 -2.05; Zr 0.44 3.27 -0.85; Zr -0.90 -3.13 1.10; N -2.91 -0.59 -1.91; Zr 2.94 -1.57 1.15"}, "moving_most_across_the_top": "the guest", "at_the_end": {"neighbours": {"N": {"count": 5, "shortest_Å": 1.81, "mean_Å": 2.01}, "Si": {"count": 1, "shortest_Å": 3.03, "mean_Å": 3.03}, "Zr": {"count": 6, "shortest_Å": 3.18, "mean_Å": 3.58}}, "charge_e": 2.57, "volume_Å³": 11.1, "moment_μB": 0.0}, "jump_Å": 3.0, "neighbours_left_behind": 7, "other_atoms_that_moved_over_1_Å": ["N 1.2"], "band": [[0.0, 0.0], [0.1, 0.39], [0.1, 0.38], [0.3, 1.1], [1.2, 1.13], [1.2, 1.62], [1.4, 2.23], [1.9, 2.38], [2.4, 2.73], [2.9, 0.89], [3.0, 0.74]], "moved_with_spin": false, "rise_in_the_cell's_pressure_from_start_to_top_GPa": 0.56, "estimated_change_at_a_relaxed_volume_eV": {"barrier": -0.04}}}], "run_times": ["r²SCAN relaxations and elastic bands in our DFT code, for a hop into a vacancy, 4 runs (111 atoms): 23 to 46 s each on one H200.", "searches for lower electronic states, and single points in r²SCAN, PBEsol and RPBE, in our DFT code, 7 runs (111 to 112 atoms): 25 to 129 s each on one H200.", "a search for paths on the learned potential PET-MAD-S 1.6, 4 runs (111 atoms): 514 to 912 s each on 4 vCPUs (AMD EPYC, Intel Xeon).", "r²SCAN relaxations and elastic bands in our DFT code, for a hop into a vacancy, 4 runs (111 atoms): 34 to 203 s each on one H100.", "searches for lower electronic states, and single points in r²SCAN, PBEsol and RPBE, in our DFT code, 4 runs (111 atoms): 91 to 106 s each on one H100.", "r²SCAN relaxations in our DFT code, of a guest on the host's site, 4 runs (112 atoms): 94 to 139 s each on 8 vCPUs (AMD EPYC).", "searches for lower electronic states, and single points in r²SCAN, PBEsol and RPBE, in our DFT code, 5 runs (112 atoms): 338 to 868 s each on 16 vCPUs (AMD EPYC).", "r²SCAN relaxation of an element's crystal in our DFT code, 2 runs (1 to 2 atoms): 9 to 12 s each on 8 vCPUs (AMD EPYC).", "PBEsol relaxation of an element's crystal in our DFT code, 2 runs (1 to 2 atoms): 7 to 8 s each on 8 vCPUs (AMD EPYC).", "RPBE relaxation of an element's crystal in our DFT code, 2 runs (1 to 2 atoms): 8 to 9 s each on 8 vCPUs (AMD EPYC)."]}